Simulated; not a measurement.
{"formula": "RbBrF2", "space_group": "R-3m", "property": "elastic stiffness", "method": {"name": "r²SCAN, from the stresses under strains of about 1% with the atoms relaxed, at 0 K", "program": "dft", "known_error": "In our tests of r²SCAN on semiconductors and insulators without moments, the bulk modulus was typically 6% from the measured one (167 crystals), and the shear modulus 4%, mostly too high (57)."}, "notes": ["The constants are the independent ones, in Voigt's notation, with x along a and y in the plane of a and b.", "The remaining notes are on the crystal's structure and ground state.", "The gap of a halide in r²SCAN is typically 25 to 35% too narrow, by our tests."], "caution": "Some of these results are doubtful; see the notes after them.", "structure": {"cell": {"a": 4.617, "c": 17.557}, "sites": [["Rb", "3a", 0, 0, 0], ["Br", "3b", 0, 0, 0.5], ["F", "6c", 0, 0, 0.3874]], "relaxed_in": "r²SCAN", "starting_structure": "a calculated one from the Open Quantum Materials Database"}, "values": {"bulk_modulus_GPa": null, "shear_modulus_GPa": null, "young_modulus_GPa": null, "poisson_ratio": null, "elastically_stable": false, "elastic_constants_GPa": {"C11": 23.6, "C12": 12.9, "C13": 13.7, "C33": 19.8, "C44": -1.1, "C14": 0.3}, "density_g_per_cm3": 3.13}, "ground_state": {"method": "r²SCAN", "program": "dft", "energy_above_hull_meV_per_atom": 0, "magnetic_order": "none"}, "notes_on_the_results": {"notes": ["The crystal is mechanically unstable, and has no moduli: the strain ε₄ lowers its energy. That strain's stiffness is so near zero that a small error could reverse this."]}, "run_times": {"this_property": ["r²SCAN relaxation in a fixed cell for the elastic constants, 5 runs (4 atoms, 196 k-points): from 7 s (1 step) to 15 s (4 steps) on 4 vCPUs (Intel Xeon), summing to 59 s."]}}